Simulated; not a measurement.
{"material": "amorphous Ge₂₈Sn₁₄Se₅₈", "family": "selector and phase-change alloys", "design": {"base": "Se", "second": "Sn", "second_percent": 14, "third": "Ge", "third_percent": 28, "fourth": null, "fourth_percent": 0}, "nominal_atomic_percent": {"Ge": 28.0, "Se": 58.0, "Sn": 14.0}, "method": "One cell of this glass, which learned potentials quenched from the melt and DFT then relaxed. One cell's values scatter about the glass's. The melts were cooled under a load, which was chosen to bring six trial glasses near their measured densities. So fast a quench leaves more disorder than a real glass has, and the composition may really crystallise or unmix. VASP then calculated the cells in r²SCAN+rVV10 at one k-point, without spin. A cell counts as relaxed if no force is over 0.15 eV/Å. A learned potential proposes how the ions follow a strain or a field, and directions in which it slides are pinned. That can leave one cell's modulus a fifth too high. The moduli are Voigt's averages, an upper bound. Neighbours are counted within 0.4 Å of the sum of their covalent radii but not across four-membered rings, and their means are over the atoms. The mean bond length averages each kind of bond's median. The formation energy is from the elements' crystals and molecules, whose runs had their own cutoff and k-meshes, with no correction. The electrons' responses are plain r²SCAN's. The spectrum is of independent electrons on a finer mesh, with the empty bands raised by HSE06's shift. Tauc's line is fitted where α is 100,000 to 400,000 per cm. The index is at 1550 nm, from that spectrum alone. The index leaves out the defects' absorption, below the Tauc gap or under 0.25 eV in r²SCAN. A nearly gapless cell's index can be a fifth from the others'.", "check_against_measurements": {"summary": "Against measurements on chalcogenide films and glasses, this method's mean error, and its root-mean-square error in a change, were: density 3% low and 4% (32 cases, and 1 with no value); Young's modulus 14% low and 20% (32 cases); index 7% high and 11% (18 cases); dielectric constant κ 4% high and 24% (8 cases, and 2 with no value); Tauc gap 22% low and 29% (27 cases). Over amorphous materials of all sorts, they were 1% high and 2% for 50 bond lengths, and 1% high and 13% for 53 coordination numbers. Between like materials the Tauc gap did no better than predicting no change. There were too few cases to judge dielectric constant κ. No formation energy or thermal conductivity was compared.", "properties": {"density": {"bar": "met", "least_change_taken_as_resolved": "10%"}, "Young's modulus": {"bar": "missed, with an error in a change of 20%, against a bar of 13% and 44% for predicting no change", "least_change_taken_as_resolved": "22%"}, "refractive index": {"bar": "missed, with an error in a change of 11%, against a bar of 3.5% and 22% for predicting no change", "least_change_taken_as_resolved": "13%"}, "mean bond length": {"bar": "missed, with an error in a change of 2.7% among films, against a bar of 2% and 22% for predicting no change", "least_change_taken_as_resolved": "4%"}, "mean coordination number": {"bar": "missed, with an error in a change of 13% (15% among films), against a bar of 10% and 69% for predicting no change", "least_change_taken_as_resolved": "17%"}}, "failed": {"Tauc gap, between like materials": "an error in a change of 29%, against a bar of 9% and 24% for predicting no change"}}, "atoms_in_the_cell": {"Ge": 28, "Se": 58, "Sn": 14}, "density_g_per_cm3": 4.831, "youngs_modulus_gpa": 21.412, "mean_coordination": 2.82, "mean_bond_length_angstrom": 2.525, "formation_energy_ev_per_atom": -0.245, "static_dielectric_constant": 18.848, "refractive_index": 3.011, "tauc_gap_ev": 1.379, "bulk_modulus_gpa": 17.305, "shear_modulus_gpa": 8.275, "electronic_dielectric_constant": 8.765, "hse06_gap_between_levels_at_gamma_ev": 1.27, "failures": [], "structure_from_the_learned_potential": {"cubic_cell_side_angstrom": 14.128, "positions_angstrom": {"Ge": [[0.022, 0.982, 2.956], [9.289, 5.198, 10.294], [1.97, 12.128, 2.383], [10.755, 6.791, 6.155], [0.001, 9.962, 0.107], [7.311, 9.997, 1.593], [8.506, 5.255, 7.79], [1.55, 8.552, 2.708], [10.386, 2.995, 13.197], [4.64, 10.153, 4.045], [11.925, 8.801, 2.818], [8.146, 12.888, 4.965], [11.922, 13.009, 5.131], [2.956, 2.681, 1.447], [10.376, 10.17, 14.01], [12.487, 11.306, 10.999], [6.392, 0.691, 9.701], [3.942, 1.833, 12.33], [12.285, 9.938, 7.488], [8.502, 1.364, 1.611], [3.045, 8.779, 6.749], [8.328, 4.357, 2.302], [13.101, 5.15, 11.74], [4.268, 5.249, 6.132], [2.027, 3.515, 9.667], [5.985, 11.518, 8.602], [4.614, 9.02, 10.768], [2.065, 3.509, 4.49]], "Se": [[13.04, 13.565, 10.494], [3.533, 3.808, 13.489], [6.753, 8.99, 9.817], [12.811, 7.694, 6.897], [11.137, 6.473, 11.27], [10.075, 0.843, 14.052], [3.609, 7.998, 3.818], [0.254, 9.994, 11.691], [13.883, 7.111, 3.25], [1.287, 1.89, 7.906], [9.639, 10.709, 2.044], [6.983, 9.926, 4.047], [6.258, 0.507, 5.16], [10.165, 0.294, 5.894], [8.687, 9.638, 12.451], [7.158, 7.533, 1.243], [1.788, 1.511, 11.303], [7.543, 5.718, 11.854], [10.213, 4.775, 0.644], [0.465, 6.222, 13.118], [4.296, 11.641, 2.182], [8.109, 1.526, 8.319], [10.499, 6.875, 3.747], [8.044, 11.609, 7.193], [5.268, 4.452, 4.139], [10.684, 4.522, 6.76], [2.241, 4.878, 2.375], [7.337, 12.8, 10.579], [5.859, 2.496, 11.123], [8.928, 7.681, 7.32], [2.096, 8.673, 0.453], [7.508, 13.436, 1.942], [1.004, 12.362, 0.217], [4.03, 10.986, 6.138], [11.553, 8.119, 0.299], [4.51, 13.939, 8.582], [11.547, 11.985, 13.096], [13.631, 2.908, 4.305], [0.709, 10.584, 3.628], [3.145, 10.101, 9.259], [13.763, 13.533, 6.43], [10.957, 10.173, 9.513], [11.236, 10.732, 5.459], [4.457, 14.003, 13.572], [13.769, 4.533, 9.546], [5.179, 7.337, 6.852], [4.947, 3.546, 7.68], [2.034, 14.066, 3.75], [3.836, 6.826, 11.009], [12.34, 13.549, 2.806], [4.535, 10.26, 12.837], [0.615, 1.82, 0.846], [0.31, 10.634, 7.982], [6.83, 2.922, 0.962], [1.916, 5.376, 6.096], [9.416, 2.524, 3.468], [9.453, 2.832, 10.983], [12.712, 2.888, 12.609]], "Sn": [[7.573, 6.691, 3.824], [1.452, 13.546, 9.394], [5.18, 0.634, 2.534], [1.016, 8.412, 9.43], [13.833, 4.908, 1.367], [12.86, 1.872, 6.762], [3.752, 1.393, 6.413], [6.841, 11.802, 13.32], [7.168, 3.06, 5.852], [2.789, 12.301, 12.211], [12.095, 2.218, 9.94], [5.967, 6.338, 9.449], [9.09, 7.097, 13.499], [9.621, 13.312, 8.55]]}}, "structure_relaxed_by_dft": {"cubic_cell_side_angstrom": 14.17, "positions_angstrom": {"Ge": [[14.13, 0.988, 2.969], [9.228, 5.163, 10.326], [1.983, 12.233, 2.305], [10.682, 6.849, 6.139], [14.167, 10.098, 0.051], [7.271, 9.96, 1.607], [8.436, 5.207, 7.774], [1.503, 8.612, 2.618], [10.387, 2.906, 13.293], [4.647, 10.283, 4.085], [11.946, 8.834, 2.804], [8.269, 12.91, 5.038], [12.01, 13.085, 5.209], [2.914, 2.632, 1.409], [10.459, 10.099, 14.035], [12.612, 11.332, 11.071], [6.426, 0.735, 9.708], [4.003, 1.904, 12.343], [12.379, 10.029, 7.514], [8.452, 1.342, 1.619], [2.963, 8.576, 6.382], [8.359, 4.365, 2.251], [13.032, 5.095, 11.755], [4.28, 5.199, 6.073], [1.975, 3.565, 9.736], [6.205, 11.54, 8.775], [4.639, 9.165, 10.822], [1.993, 3.499, 4.481]], "Se": [[13.331, 13.591, 10.773], [3.524, 3.849, 13.526], [6.776, 8.985, 9.864], [12.729, 7.726, 6.991], [11.109, 6.448, 11.303], [10.062, 0.75, 14.154], [3.567, 8.092, 3.817], [0.187, 9.841, 11.678], [13.938, 7.141, 3.233], [1.36, 1.938, 7.914], [9.651, 10.637, 2.028], [6.978, 10.019, 4.084], [6.286, 0.363, 5.296], [10.233, 0.32, 5.935], [8.732, 9.67, 12.462], [6.867, 7.553, 1.314], [1.832, 1.529, 11.345], [7.428, 5.662, 11.856], [10.328, 4.654, 0.7], [0.427, 6.108, 13.11], [4.322, 11.744, 2.198], [8.134, 1.581, 8.301], [10.47, 6.917, 3.728], [8.234, 11.641, 7.283], [5.28, 4.389, 4.075], [10.627, 4.557, 6.71], [2.211, 4.848, 2.353], [7.466, 12.967, 10.667], [5.859, 2.596, 11.045], [8.778, 7.651, 7.256], [2.114, 8.711, 0.395], [7.471, 13.461, 2.012], [1.16, 12.561, 0.117], [3.952, 10.921, 6.193], [11.811, 8.172, 0.314], [4.562, 13.946, 8.624], [11.634, 11.978, 13.162], [13.595, 2.931, 4.305], [0.678, 10.669, 3.512], [3.215, 10.349, 9.359], [13.817, 13.662, 6.534], [11.024, 10.402, 9.5], [11.393, 10.789, 5.451], [4.646, 14.161, 13.579], [13.717, 4.415, 9.572], [5.121, 7.305, 6.797], [4.951, 3.5, 7.63], [1.991, 14.114, 3.764], [3.79, 7.025, 11.193], [12.328, 13.584, 2.862], [4.689, 10.412, 12.892], [0.47, 1.837, 0.855], [0.375, 10.738, 7.919], [6.876, 2.95, 0.872], [1.926, 5.413, 6.055], [9.337, 2.509, 3.507], [9.449, 2.786, 11.073], [12.695, 2.841, 12.65]], "Sn": [[7.506, 6.625, 3.794], [1.582, 13.58, 9.467], [5.178, 0.584, 2.726], [1.265, 8.532, 9.26], [13.829, 4.893, 1.346], [12.948, 1.968, 6.863], [3.738, 1.345, 6.454], [7.101, 11.756, 13.426], [7.173, 2.995, 5.828], [3.004, 12.463, 12.26], [12.048, 2.042, 10.001], [5.878, 6.326, 9.611], [9.013, 7.044, 13.623], [9.742, 13.469, 8.615]]}}, "run_times": ["melt and quench on a learned NEP in LAMMPS, and an anneal on PET-MAD-S 1.6, 6 runs (100 atoms): 1,103 to 1,132 s each on 4 vCPUs (AMD EPYC).", "r²SCAN+rVV10 relaxation in VASP, 6 runs (100 atoms): 731 to 1,751 s each on 16 vCPUs (AMD EPYC, Intel Xeon).", "r²SCAN response to a field in VASP, 4 runs (100 atoms): 1,028 to 2,477 s each on 16 vCPUs (AMD EPYC, Intel Xeon).", "r²SCAN+rVV10 force constants in VASP, 4 runs (100 atoms): 454 to 508 s each on 16 vCPUs (AMD EPYC, Intel Xeon).", "r²SCAN+rVV10 elastic constants in VASP, 6 runs (100 atoms): 816 to 1,451 s each on 16 vCPUs (AMD EPYC, Intel Xeon).", "HSE06 levels in VASP, 4 runs (100 atoms): 205 to 284 s each on 16 vCPUs (AMD EPYC, Intel Xeon).", "r²SCAN optical spectrum in VASP, 4 runs (100 atoms): 375 to 715 s each on 16 vCPUs (AMD EPYC, Intel Xeon)."]}